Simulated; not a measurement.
{"formula": "CePtAl2", "space_group": "Cmcm", "property": "a calculation that gave no result", "of": {"calculation": "magnetocrystalline anisotropy", "settings": {"functional": "r2SCAN", "self-consistent": false}}, "method": {"name": "magnetocrystalline anisotropy, for the crystal as relaxed in r²SCAN", "program": "dft"}, "notes": ["The remaining notes are on the crystal's structure and ground state.", "r²SCAN leaves the 4f electron of trivalent Ce at the Fermi level, which can make an insulator a metal. A partly filled 4f shell has several states in r²SCAN, and a calculation can end in one that is up to 0.1 eV per atom above the lowest.", "r²SCAN can give a metal moments that are too large, or that the real one lacks, and can choose the wrong order."], "caution": "The crystal's structure or ground state is in some doubt; see the notes after the results.", "structure": {"cell": {"a": 4.223, "b": 11.124, "c": 7.067}, "sites": [["Ce", "4c", 0, 0.0572, 0.25], ["Pt", "4c", 0, 0.7824, 0.25], ["Al", "8f", 0, 0.3348, 0.0577]], "relaxed_in": "r²SCAN", "starting_structure": "a calculated one from the Materials Project"}, "ground_state": {"method": "r²SCAN", "program": "dft", "energy_above_hull_meV_per_atom": 0, "magnetic_order": "antiferromagnetic", "kind_of_order_is_decided_in_this_method": false}, "notes_on_the_results": {"notes": ["The anisotropy is not settled, since the spins' response to spin–orbit coupling could not be solved.", "The remaining notes are on the crystal's structure and ground state.", "The magnetic order is undecided, since the lowest states are too close to rank with confidence."]}, "run_times": {"this_calculation": ["r²SCAN single point with force-theorem magnetic anisotropy, stopped by an error (16 atoms, 144 k-points, spin-polarised): 5.8 min on 16 vCPUs (AMD EPYC)."]}}